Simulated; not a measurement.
{"formula": "TaPt8Al2", "space_group": "C2/m", "property": "Bader charges", "method": {"name": "r²SCAN, with Bader's analysis of the density", "program": "our DFT code", "known_error": "In our tests on over 100 crystals, our DFT code's and VASP's mean charges of an element differed by 0.01 e in the median, and by about 0.3 e at most, in perchlorates, where our DFT code's match a calculation with all the electrons."}, "notes": ["Sites are numbered by element in the order of the structure's list, and are given only where an element's atoms differ by 0.05 e or more.", "A Bader charge is not an oxidation state: in a salt it's usually smaller, and in an alloy it also counts how the atoms share the space.", "Our own script averages the atoms' charges, and gives any maximum of the density on a bond between two like atoms of a non-metal or metalloid to those atoms.", "Electrons between the atoms, as in an electride, count as an atom's unless the density has a maximum there.", "The values leave out spin–orbit coupling."], "structure": {"cell": {"a": 13.966, "b": 4.011, "c": 6.324, "beta": 109.93}, "sites": [["Ta", "2a", 0, 0, 0], ["Pt", "4i", 0.1091, 0, 0.4584], ["Pt", "4i", 0.1796, 0, 0.9313], ["Pt", "4i", 0.3544, 0, 0.8017], ["Pt", "4i", 0.4583, 0, 0.2736], ["Al", "4i", 0.2832, 0, 0.3508]], "relaxed_in": "r²SCAN", "starting_structure": "a calculated one from the Alexandria database"}, "values": {"mean_charges_e": {"Ta": 1.86, "Pt": -0.78, "Al": 2.2}, "charges_of_unlike_sites_e": {"Pt1": -1.05, "Pt2": -0.72, "Pt3": -0.82, "Pt4": -0.55}, "mean_basin_volumes_Å3": {"Ta": 11.7, "Pt": 18.2, "Al": 4.8}}, "ground_state": {"method": "r²SCAN", "program": "our DFT code", "energy_above_hull_meV_per_atom": 73, "magnetic_order": "none"}, "run_times": {"this_property": ["Our DFT code, r²SCAN single point with Bader charges (11 atoms, 560 k-points): 25 s on 16 vCPUs (Intel Xeon)."]}}